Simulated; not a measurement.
{"material": "amorphous SiO₂/largely crystalline HfO₂ with an oxide layer of 75% Ho and 25% Ba", "family": "dipole layers between amorphous silica and largely crystalline hafnia", "design": {"dopant": "Ba", "codopant": "Ho", "share": 75}, "added_cations_1e14_per_cm2": {"Ba": 1.81, "Ho": 5.44}, "method": "Learned potentials made this structure. NEP89 quenched the two films, and PET-MAD relaxed them, and then, with every mass set to 25 u, melted the middle of the stack at 5000 K, held it at 3200 K for 4.5 ps, cooled it to 1400 K in 9 ps and then to 100 K, and relaxed it. r²SCAN in our DFT code at 500 eV (PAW, Γ point, dipole correction) then relaxed it for up to 12 steps, towards 0.12 eV/Å. Atoms tagged 0 stayed where the potentials put them, and those tagged 2 moved as one body. The undoped stacks' and crystalline oxides' values were calculated beforehand in our DFT code, with the same PAW files. A threshold shift is the vacuum step of a blank, which is the same stack with a layer of HfO₂, less this stack's. The learned potential is poor for open 4f shells, so it melted Y in place of Ho, and only the DFT relaxation tells the two apart. There Ho is trivalent, with its 4f electrons held in the core, so their levels are left out of the gap.", "check_against_measurements": "This method missed its check: for six elements, differences between mean shifts were 0.32 V off, where 0.25 was allowed and predicting no change gives 0.44. That supports a large change's direction, and not its size. The other quantities are unchecked. No measured shift was compared for Ba. No measured shift was compared for Ho.", "limits": "There is no silicon channel, gate metal or fixed charge, and the layer was put at the interface by hand. The potentials have no explicit long-range electrostatics. PET-MAD's energies favour large dipoles more than r²SCAN's do, so it probably exaggerates differences between layers. The slab's free faces can set its gap. The melt's height is fixed by an assumed volume for each oxide, which the added thickness mostly repeats.", "note": "This is one small glass. Its step scatters from glass to glass by 0.6 to 1.2 V, depending on the layer, so only the mean of many is a prediction. A state's shares are as our DFT code divides it among the atoms, and another division would give other shares.", "caution": "Some of these results are doubtful; see the notes after them.", "zero_of_the_shifts": "The blank only adds HfO₂ to HfO₂, which should shift nothing, yet its vacuum step lies 0.26 ± 0.05 V from that of the stack with no layer, for an unknown cause. So the zero of these shifts is unsure by about that much, and those from the blank were mostly more negative than the measured ones.", "threshold_shift_of_all_cells_V": {"mean": -0.553, "standard_error": 0.078, "cells": 128, "mean_from_the_stack_with_no_layer": -0.289}, "r2SCAN": {"vacuum_step_hafnia_less_silica_eV": -3.365, "slab_gap_eV": 2.393, "highest_filled_state_shares": {"Si": 0.04, "O": 0.95, "Hf": 0.0, "Ho": 0.0, "Ba": 0.02}, "lowest_empty_state_shares": {"Si": 0.0, "O": 0.39, "Hf": 0.61, "Ho": 0.0, "Ba": 0.0}, "threshold_shift_V": 1.671, "largest_force_left_eV_per_angstrom": 0.099, "dopants": {"Ba": {"effective_coordination_number": 4.04, "oxygen_bond_angstrom": 2.596, "share_of_its_oxygens_on_Si": 1.0, "share_of_its_oxygens_on_Hf": 0.0}, "Ho": {"effective_coordination_number": 5.59, "oxygen_bond_angstrom": 2.27, "share_of_its_oxygens_on_Si": 0.38, "share_of_its_oxygens_on_Hf": 0.69}}, "Si_O_Si_bridges": 40, "oxygens_on_one_Si": 16, "O_O_bonds": 0}, "structure_from_the_learned_potentials": {"cell_angstrom": [10.5, 10.5, 29.0], "elements": "Si O O O O O Si O O O O O Si Si O Si O O O Si O O O Si O Si Si Si O O Si Si O Si Si Si O O O Si Si O Si O O Si O O O O O Si O Si O O O O Si O Si O Si O O O O O O O O O O O O O O O Hf Hf O O O O O Hf Hf Hf Hf O O O O O O O Hf O Hf Hf O Hf O Hf Hf O O O O O Hf O O O O O O Hf O O O Hf O O Hf Hf O Hf O O Hf O Hf Hf O Hf O O O O O O Hf Hf O O Ho Ba O O O O O O Ho Ho Ba O Ho O Ho O Ho", "tags": "1101111100111111100001001000011101100010000010000010101010100010111001111112221212212121112122112122222122211121121221121211111222122122111222111111111111111111111", "positions_angstrom": [[9.004, 2.29, 11.175], [0.436, 6.81, 13.905], [5.498, 1.942, 7.665], [3.048, 9.67, 10.961], [7.62, 1.49, 11.259], [3.733, 1.524, 9.824], [2.185, 6.33, 9.292], [1.643, 0.518, 14.637], [8.62, 5.064, 6.565], [3.021, 6.167, 7.871], [7.335, 10.062, 13.146], [8.762, 3.801, 10.728], [3.791, 0.572, 11.183], [9.493, 3.137, 13.923], [0.884, 8.194, 11.706], [10.254, 7.282, 12.467], [7.244, 5.66, 11.631], [2.45, 4.68, 5.662], [6.457, 4.384, 7.894], [3.416, 8.642, 6.126], [3.221, 0.674, 7.305], [8.26, 5.847, 9.154], [1.993, 8.897, 6.922], [6.089, 3.212, 6.843], [1.057, 1.674, 17.01], [8.752, 9.887, 7.187], [2.376, 6.126, 6.356], [6.188, 8.374, 7.677], [5.011, 3.895, 5.839], [6.48, 1.804, 13.71], [2.513, 8.208, 11.522], [6.682, 0.824, 12.427], [9.232, 0.253, 5.888], [8.578, 5.394, 10.664], [5.875, 6.302, 15.561], [0.744, 7.982, 7.449], [3.233, 3.182, 7.658], [9.786, 8.64, 7.36], [0.997, 7.436, 8.949], [7.53, 5.58, 7.681], [8.826, 3.444, 6.466], [0.48, 1.343, 7.505], [0.002, 1.269, 5.946], [3.533, 9.895, 5.096], [3.08, 7.155, 10.408], [3.462, 3.5, 6.058], [7.404, 2.807, 5.995], [4.726, 8.61, 7.059], [8.807, 0.345, 8.506], [3.287, 2.171, 5.152], [8.863, 7.853, 12.995], [3.953, 1.818, 8.207], [9.757, 2.207, 12.599], [2.821, 0.724, 5.699], [5.614, 4.222, 13.267], [9.991, 2.781, 5.539], [8.274, 4.178, 13.579], [9.069, 2.975, 8.008], [6.98, 5.03, 13.121], [6.768, 6.92, 7.259], [9.789, 1.638, 8.565], [0.836, 6.633, 6.518], [3.112, 0.994, 14.208], [7.237, 9.408, 7.013], [5.349, 0.366, 11.592], [10.157, 1.783, 10.132], [1.736, 4.948, 9.905], [3.229, 7.18, 5.445], [1.272, 0.677, 5.185], [9.867, 6.058, 11.398], [9.626, 9.514, 15.674], [6.158, 8.513, 9.262], [4.08, 7.153, 17.963], [1.231, 3.966, 18.49], [8.777, 2.133, 20.209], [10.048, 5.522, 23.855], [1.991, 5.528, 23.894], [7.559, 3.78, 22.086], [5.394, 3.033, 14.942], [0.843, 0.273, 23.475], [1.631, 6.432, 19.319], [10.085, 3.772, 21.898], [1.992, 9.022, 23.894], [6.874, 7.081, 19.21], [4.793, 5.534, 23.836], [0.856, 10.21, 16.348], [3.423, 9.027, 22.36], [10.19, 3.646, 19.777], [2.808, 5.548, 18.11], [3.577, 2.049, 20.267], [4.794, 2.034, 23.838], [0.824, 1.83, 19.865], [10.085, 7.274, 21.898], [4.834, 7.279, 21.878], [2.226, 8.779, 16.192], [6.006, 1.766, 19.49], [8.676, 5.53, 22.382], [5.385, 4.802, 15.889], [8.676, 2.03, 22.382], [0.843, 7.275, 23.477], [7.561, 7.282, 22.087], [6.084, 0.282, 23.47], [4.793, 9.031, 23.834], [2.292, 2.107, 18.494], [0.845, 3.774, 23.477], [2.305, 0.274, 22.076], [4.833, 3.777, 21.881], [5.735, 9.34, 18.857], [9.116, 7.524, 17.902], [2.001, 5.485, 16.307], [6.086, 3.781, 23.469], [9.223, 5.492, 19.936], [3.684, 8.991, 20.308], [7.233, 5.532, 23.899], [6.655, 4.195, 18.723], [2.308, 3.777, 22.079], [10.048, 9.03, 23.854], [7.612, 8.86, 18.173], [4.145, 5.501, 20.102], [1.995, 2.023, 23.894], [0.492, 9.747, 18.503], [6.086, 7.282, 23.466], [3.746, 3.608, 18.19], [9.171, 2.25, 15.226], [4.967, 7.421, 19.699], [8.114, 5.645, 18.063], [6.982, 6.768, 16.651], [3.424, 2.027, 22.362], [7.236, 2.033, 23.904], [7.557, 0.283, 22.088], [5.005, 3.638, 19.746], [7.233, 9.033, 23.9], [3.424, 5.529, 22.362], [4.595, 0.238, 19.741], [2.305, 7.277, 22.075], [8.675, 9.033, 22.381], [8.82, 9.14, 20.207], [4.268, 0.032, 14.795], [3.511, 2.517, 14.738], [4.832, 0.28, 21.881], [10.053, 2.024, 23.85], [10.084, 0.27, 21.895], [9.854, 0.344, 19.692], [7.467, 2.264, 18.199], [8.37, 0.39, 18.203], [4.681, 7.348, 15.324], [2.447, 7.118, 14.826], [1.77, 3.658, 11.875], [3.229, 7.829, 12.902], [3.515, 0.47, 18.067], [6.8, 9.411, 16.42], [0.376, 3.908, 14.16], [9.082, 3.547, 18.054], [6.549, 2.077, 16.438], [0.291, 3.892, 16.351], [7.817, 0.402, 15.16], [6.051, 8.13, 11.613], [6.855, 6.309, 14.178], [10.475, 7.577, 19.615], [3.119, 1.284, 12.506], [4.474, 9.262, 16.559], [9.248, 5.446, 16.359], [8.973, 7.322, 15.157]]}, "structure_after_r2SCAN": {"cell_angstrom": [10.5, 10.5, 29.0], "elements": "Si O O O O O Si O O O O O Si Si O Si O O O Si O O O Si O Si Si Si O O Si Si O Si Si Si O O O Si Si O Si O O Si O O O O O Si O Si O O O O Si O Si O Si O O O O O O O O O O O O O O O Hf Hf O O O O O Hf Hf Hf Hf O O O O O O O Hf O Hf Hf O Hf O Hf Hf O O O O O Hf O O O O O O Hf O O O Hf O O Hf Hf O Hf O O Hf O Hf Hf O Hf O O O O O O Hf Hf O O Ho Ba O O O O O O Ho Ho Ba O Ho O Ho O Ho", "tags": "1101111100111111100001001000011101100010000010000010101010100010111001111112221212212121112122112122222122211121121221121211111222122122111222111111111111111111111", "positions_angstrom": [[9.051, 2.491, 11.142], [0.445, 7.274, 13.821], [5.498, 1.942, 7.665], [3.207, 9.775, 10.787], [7.568, 1.876, 11.12], [3.755, 1.656, 9.805], [2.177, 6.36, 9.265], [1.655, 0.944, 14.453], [8.62, 5.064, 6.565], [3.021, 6.167, 7.871], [7.477, 10.46, 13.066], [9.101, 4.045, 10.786], [3.863, 0.693, 11.106], [9.469, 3.449, 13.855], [0.984, 8.506, 11.58], [10.317, 7.637, 12.324], [7.377, 5.873, 11.479], [2.45, 4.68, 5.662], [6.457, 4.384, 7.894], [3.416, 8.642, 6.126], [3.221, 0.674, 7.305], [8.371, 5.9, 9.067], [1.993, 8.897, 6.922], [6.089, 3.212, 6.843], [1.131, 2.186, 16.808], [8.752, 9.887, 7.187], [2.376, 6.126, 6.356], [6.188, 8.374, 7.677], [5.011, 3.895, 5.839], [6.451, 2.144, 13.57], [2.602, 8.365, 11.375], [6.72, 1.145, 12.316], [9.232, 0.253, 5.888], [8.748, 5.602, 10.586], [5.898, 6.722, 15.315], [0.744, 7.982, 7.449], [3.233, 3.182, 7.658], [9.786, 8.64, 7.36], [0.989, 7.46, 8.952], [7.53, 5.58, 7.681], [8.826, 3.444, 6.466], [0.48, 1.343, 7.505], [0.002, 1.269, 5.946], [3.533, 9.895, 5.096], [3.077, 7.188, 10.365], [3.462, 3.5, 6.058], [7.404, 2.807, 5.995], [4.726, 8.61, 7.059], [8.807, 0.345, 8.506], [3.287, 2.171, 5.152], [8.906, 8.231, 12.778], [3.953, 1.818, 8.207], [9.628, 2.344, 12.655], [2.821, 0.724, 5.699], [5.61, 4.572, 13.052], [9.991, 2.781, 5.539], [8.213, 4.45, 13.556], [9.069, 2.975, 8.008], [7.006, 5.337, 12.961], [6.768, 6.92, 7.259], [9.789, 1.638, 8.565], [0.836, 6.633, 6.518], [3.147, 1.34, 14.038], [7.237, 9.408, 7.013], [5.415, 0.547, 11.544], [10.152, 1.826, 10.142], [1.691, 4.988, 9.857], [3.229, 7.18, 5.445], [1.272, 0.677, 5.185], [9.973, 6.383, 11.304], [9.676, 9.991, 15.494], [6.171, 8.535, 9.257], [4.154, 7.731, 17.737], [1.356, 4.529, 18.241], [8.9, 2.744, 19.953], [10.181, 6.146, 23.582], [2.124, 6.152, 23.622], [7.692, 4.403, 21.814], [5.389, 3.441, 14.736], [0.976, 0.896, 23.202], [1.686, 6.981, 19.06], [10.218, 4.395, 21.625], [2.125, 9.645, 23.622], [6.963, 7.675, 18.947], [4.925, 6.158, 23.563], [0.905, 10.698, 16.16], [3.556, 9.65, 22.087], [10.305, 4.255, 19.514], [2.898, 6.102, 17.878], [3.695, 2.654, 20.001], [4.927, 2.657, 23.565], [0.94, 2.422, 19.621], [10.218, 7.897, 21.626], [4.967, 7.902, 21.605], [2.281, 9.271, 16.045], [6.135, 2.363, 19.218], [8.809, 6.153, 22.11], [5.363, 5.238, 15.647], [8.808, 2.653, 22.109], [0.976, 7.898, 23.204], [7.694, 7.905, 21.814], [6.217, 0.906, 23.197], [4.926, 9.655, 23.561], [2.396, 2.673, 18.231], [0.977, 4.397, 23.204], [2.438, 0.898, 21.804], [4.966, 4.401, 21.609], [5.839, 9.925, 18.619], [9.187, 8.103, 17.667], [2.114, 5.959, 16.071], [6.218, 4.404, 23.196], [9.322, 6.092, 19.711], [3.793, 9.609, 20.044], [7.366, 6.155, 23.626], [6.762, 4.774, 18.438], [2.44, 4.401, 21.807], [10.181, 9.654, 23.581], [7.733, 9.464, 17.978], [4.242, 6.091, 19.838], [2.127, 2.647, 23.621], [0.592, 10.264, 18.326], [6.218, 7.905, 23.194], [3.862, 4.178, 17.927], [9.219, 2.687, 15.252], [5.066, 8.024, 19.445], [8.219, 6.216, 17.802], [7.048, 7.154, 16.368], [3.557, 2.65, 22.09], [7.368, 2.657, 23.632], [7.69, 0.907, 21.815], [5.122, 4.224, 19.461], [7.365, 9.656, 23.627], [3.556, 6.152, 22.089], [4.716, 0.849, 19.465], [2.437, 7.9, 21.802], [8.808, 9.656, 22.108], [8.923, 9.755, 19.962], [4.296, 0.412, 14.656], [3.517, 2.898, 14.468], [4.965, 0.903, 21.608], [10.185, 2.647, 23.578], [10.216, 0.894, 21.622], [9.978, 0.954, 19.437], [7.586, 2.852, 17.903], [8.499, 0.987, 17.938], [4.738, 7.816, 15.14], [2.466, 7.616, 14.665], [1.769, 3.742, 11.792], [3.326, 8.06, 12.768], [3.628, 1.044, 17.815], [6.891, 9.857, 16.218], [0.34, 4.268, 13.955], [9.207, 4.146, 17.808], [6.573, 2.556, 16.238], [0.377, 4.453, 16.12], [7.888, 0.869, 15.01], [6.213, 8.391, 11.594], [6.855, 6.682, 13.924], [10.558, 8.169, 19.354], [3.136, 1.434, 12.36], [4.551, 9.688, 16.385], [9.408, 6.04, 16.15], [8.99, 7.867, 14.941]]}, "notes_on_the_results": {"known_limit": "Where our DFT code holds a lanthanide's 4f shell in the core, it uses pslibrary's PAW files with an added f projector. That projector was set by agreement with VASP, so a repeat in VASP isn't wholly independent. "}, "run_times": ["melt and quench of 2 cells with the learned potential PET-MAD, 64 runs (163 atoms): 2,783 to 5,676 s each on 4 vCPUs (AMD EPYC, Intel Xeon).", "r²SCAN relaxation in our DFT code, 128 runs (163 atoms): 131 to 1,271 s each on 16 vCPUs (AMD EPYC, Intel Xeon).", "HSE06 single point in our DFT code, 4 runs (163 atoms): 660 to 1,453 s each on 16 vCPUs (Intel Xeon)."]}